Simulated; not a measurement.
{"formula": "LiBH4", "space_group": "Pnma", "property": "formation and cohesive energy", "units": {"formation energy": "eV per atom", "cohesive energy": "eV per atom"}, "notes": ["These energies are for 0 K, without zero-point motion, and without spin–orbit coupling unless their method names it.", "The starting structure is a calculated one from the Materials Project, with 24 atoms in the primitive cell.", "A method without structure_from relaxed the crystal itself. Its time sums all of its runs on this crystal, with any search of magnetic orders. A method with structure_from starts from that ground state, whose runs its time leaves out, and so does one with relaxed_again_from, which then relaxes the crystal by its own method. Runs on elements and free atoms, which many crystals share, are mostly left out too. Machines differ, so like runs' times can differ severalfold. K-points are counted before symmetry."], "calculated": {"learned potentials": [{"method": "MACE-MPA-0 (a learned potential that was trained on PBE), at its own relaxed structure and not DFT's", "program": "UPET 0.3.1; MACE 0.3.16; ASE 3.30", "values": {"formation energy": -0.335}, "vCPU_hours": 0.43, "longest_run": "The learned potentials MACE-MPA-0, PET-MAD, PET-OMat and PET-OMATPES, relaxation in each (12 atoms): 55 s on 4 vCPUs (Intel Xeon)", "time_is_shared_with": ["PET-MAD", "PET-OMATPES", "PET-OMat"]}, {"method": "PET-MAD (a learned potential that was trained on r²SCAN), at its own relaxed structure and not DFT's", "program": "UPET 0.3.1; MACE 0.3.16; ASE 3.30", "values": {"formation energy": -0.38}, "vCPU_hours": 0.43, "longest_run": "The learned potentials MACE-MPA-0, PET-MAD, PET-OMat and PET-OMATPES, relaxation in each (12 atoms): 55 s on 4 vCPUs (Intel Xeon)", "time_is_shared_with": ["PET-OMATPES", "PET-OMat", "MACE-MPA-0"]}, {"method": "PET-OMat (a learned potential that was trained on PBE), at its own relaxed structure and not DFT's", "program": "UPET 0.3.1; MACE 0.3.16; ASE 3.30", "values": {"formation energy": -0.334}, "vCPU_hours": 0.43, "longest_run": "The learned potentials MACE-MPA-0, PET-MAD, PET-OMat and PET-OMATPES, relaxation in each (12 atoms): 55 s on 4 vCPUs (Intel Xeon)", "time_is_shared_with": ["PET-MAD", "PET-OMATPES", "MACE-MPA-0"]}, {"method": "PET-OMATPES (a learned potential that was trained on r²SCAN), at its own relaxed structure and not DFT's", "program": "UPET 0.3.1; MACE 0.3.16; ASE 3.30", "values": {"formation energy": -0.384}, "vCPU_hours": 0.43, "longest_run": "The learned potentials MACE-MPA-0, PET-MAD, PET-OMat and PET-OMATPES, relaxation in each (12 atoms): 55 s on 4 vCPUs (Intel Xeon)", "time_is_shared_with": ["PET-MAD", "PET-OMat", "MACE-MPA-0"]}], "the local density approximation": [{"method": "LDA", "program": "our DFT code", "notes": ["Its PAW files were made for PBE, and in tests two programs' LDA formation energies typically differed by 0.01 eV per atom, and by 0.02 in oxides."], "values": {"formation energy": -0.414}, "vCPU_hours": 0.038, "longest_run": "Our DFT code, LDA relaxation (24 atoms, 48 k-points, 9 steps): 7 s on 4 vCPUs (AMD EPYC)"}], "GGAs": [{"method": "AM05", "program": "VASP 6.6.1", "notes": ["H₂ and N₂ may have been run in smaller boxes in this functional, which moves their energies by about 4 and 3 meV per atom."], "values": {"formation energy": -0.292}}, {"method": "BLYP", "program": "our DFT code", "caution": "Some of these results are doubtful; see the notes after them.", "values": {"formation energy": -0.402}, "vCPU_hours": 0.076, "longest_run": "Our DFT code, BLYP relaxation (24 atoms, 48 k-points, 15 steps): 13 s on 4 vCPUs (AMD EPYC)", "notes_on_the_results": {"notes": ["Its relaxation moved far from the starting structure, so its bonding may differ from the real crystal's."]}}, {"method": "PBE", "program": "VASP 6.6.1", "values": {"formation energy": -0.338}}, {"method": "PBE", "program": "our DFT code", "values": {"formation energy": -0.338}, "vCPU_hours": 0.041, "longest_run": "Our DFT code, PBE relaxation (24 atoms, 48 k-points, 8 steps): 8 s on 4 vCPUs (AMD EPYC)"}, {"method": "PBEsol", "program": "our DFT code", "values": {"formation energy": -0.342}, "vCPU_hours": 0.043, "longest_run": "Our DFT code, PBEsol relaxation (24 atoms, 48 k-points, 7 steps): 8 s on 4 vCPUs (AMD EPYC)"}, {"method": "PBEsol", "program": "VASP 6.6.1", "values": {"formation energy": -0.343}}, {"method": "revPBE", "program": "our DFT code", "caution": "Some of these results are doubtful; see the notes after them.", "values": {"formation energy": -0.299}, "vCPU_hours": 0.07, "longest_run": "Our DFT code, revPBE relaxation (24 atoms, 48 k-points, 16 steps): 14 s on 4 vCPUs (AMD EPYC)", "notes_on_the_results": {"notes": ["Its relaxation moved far from the starting structure, so its bonding may differ from the real crystal's."]}}, {"method": "RPBE", "program": "our DFT code", "caution": "Some of these results are doubtful; see the notes after them.", "values": {"formation energy": -0.305}, "vCPU_hours": 0.068, "longest_run": "Our DFT code, RPBE relaxation (24 atoms, 48 k-points, 16 steps): 14 s on 4 vCPUs (AMD EPYC)", "notes_on_the_results": {"notes": ["Its relaxation moved far from the starting structure, so its bonding may differ from the real crystal's."]}}], "GGAs with dispersion forces": [{"method": "BEEF-vdW", "program": "VASP 6.6.1", "values": {"formation energy": -0.327}}, {"method": "optB86b-vdW", "program": "VASP 6.6.1", "values": {"formation energy": -0.349}}, {"method": "optB88-vdW", "program": "VASP 6.6.1", "values": {"formation energy": -0.385}}, {"method": "PBE+D3", "program": "our DFT code", "values": {"formation energy": -0.35}, "vCPU_hours": 0.051, "longest_run": "Our DFT code, PBE+D3 relaxation (24 atoms, 48 k-points, 9 steps): 8 s on 4 vCPUs (AMD EPYC)"}, {"method": "rev-vdW-DF2", "program": "VASP 6.6.1", "values": {"formation energy": -0.343}}, {"method": "revPBE+D3", "program": "our DFT code", "values": {"formation energy": -0.319}, "vCPU_hours": 0.05, "longest_run": "Our DFT code, revPBE+D3 relaxation (24 atoms, 48 k-points, 8 steps): 8 s on 4 vCPUs (AMD EPYC)"}, {"method": "rVV10", "program": "VASP 6.6.1", "values": {"formation energy": -0.379}}, {"method": "vdW-DF-cx", "program": "VASP 6.6.1", "values": {"formation energy": -0.323}}, {"method": "vdW-DF2", "program": "VASP 6.6.1", "values": {"formation energy": -0.436}}, {"method": "vdW-DF3-opt2", "program": "VASP 6.6.1", "values": {"formation energy": -0.353}}, {"method": "BEEF-vdW, with its ensemble's spread", "program": "VASP 6.6.1", "relaxed_again_from": "r²SCAN", "uncertainty_of_the_calculation": {"formation energy": 0.1}, "values": {"formation energy": -0.327}}], "meta-GGAs": [{"method": "LAK", "program": "VASP 6.6.1", "values": {"formation energy": -0.409}}, {"method": "MS2", "program": "VASP 6.6.1", "values": {"formation energy": -0.411}}, {"method": "r²SCAN", "program": "our DFT code", "values": {"formation energy": -0.374, "cohesive energy": 3.23}, "vCPU_hours": 0.067, "longest_run": "Our DFT code, r²SCAN single point with band energies (24 atoms, 48 k-points, bands at 78 k-points): 14 s on 4 vCPUs (Intel Xeon Platinum 8375C)"}, {"method": "r²SCAN", "program": "VASP 6.6.1", "values": {"formation energy": -0.375, "cohesive energy": 3.22}}, {"method": "r²SCAN", "program": "ABINIT 10.8.3", "values": {"formation energy": -0.373}}, {"method": "r²SCAN+D3", "program": "our DFT code", "values": {"formation energy": -0.382}, "vCPU_hours": 0.067, "longest_run": "Our DFT code, r²SCAN+D3 single point (24 atoms, 48 k-points, spin-polarised): 8 s on 4 vCPUs (AMD EPYC)"}, {"method": "r²SCAN+D4", "program": "our DFT code", "values": {"formation energy": -0.379}, "vCPU_hours": 0.13, "longest_run": "Our DFT code, r²SCAN+D4 single point with band energies (24 atoms, 48 k-points, bands at 78 k-points): 18 s on 16 vCPUs (Intel Xeon)"}, {"method": "r²SCAN+rVV10", "program": "our DFT code", "values": {"formation energy": -0.375, "cohesive energy": 3.25}, "vCPU_hours": 0.13, "longest_run": "Our DFT code, r²SCAN+rVV10 single point with band energies (24 atoms, 48 k-points, bands at 78 k-points): 11 s on 16 vCPUs (Intel Xeon)"}, {"method": "SCAN", "program": "VASP 6.6.1", "values": {"formation energy": -0.391}}], "hybrid functionals": [{"method": "B3LYP", "program": "our DFT code", "values": {"formation energy": -0.425}, "vCPU_hours": 0.26, "longest_run": "Our DFT code, B3LYP relaxation (24 atoms, 16 k-points, 9 steps): 28 s on 16 vCPUs (AMD EPYC)"}, {"method": "HSE06", "program": "our DFT code", "values": {"formation energy": -0.358}, "vCPU_hours": 0.24, "longest_run": "Our DFT code, HSE06 relaxation (24 atoms, 16 k-points, 7 steps): 30 s on 16 vCPUs (Intel Xeon Platinum 8488C)"}, {"method": "HSE06", "program": "VASP 6.6.1", "values": {"formation energy": -0.359}}, {"method": "HSE06+D3", "program": "our DFT code", "values": {"formation energy": -0.364}, "vCPU_hours": 0.3, "longest_run": "Our DFT code, HSE06+D3 relaxation (24 atoms, 16 k-points, 9 steps): 28 s on 16 vCPUs (Intel Xeon)"}, {"method": "HSEsol", "program": "our DFT code", "values": {"formation energy": -0.368}, "vCPU_hours": 0.31, "longest_run": "Our DFT code, HSEsol relaxation (24 atoms, 16 k-points, 4 steps): 33 s on 16 vCPUs (Intel Xeon)"}, {"method": "PBE0", "program": "our DFT code", "values": {"formation energy": -0.36}, "vCPU_hours": 0.27, "longest_run": "Our DFT code, PBE0 relaxation (24 atoms, 16 k-points, 10 steps): 31 s on 16 vCPUs (AMD EPYC)"}, {"method": "r²SCAN0", "program": "our DFT code", "values": {"formation energy": -0.387}, "vCPU_hours": 0.34, "longest_run": "Our DFT code, r²SCAN0 relaxation (24 atoms, 16 k-points, 5 steps): 51 s on 16 vCPUs (Intel Xeon)"}, {"method": "r²SCANh", "program": "our DFT code", "values": {"formation energy": -0.379}, "vCPU_hours": 0.25, "longest_run": "Our DFT code, r²SCANh relaxation (24 atoms, 16 k-points, 4 steps): 30 s on 16 vCPUs (Intel Xeon)"}], "the RPA": [{"method": "RPA", "program": "VASP 6.6.1", "structure_from": "r²SCAN", "uncertainty_of_the_calculation": {"formation energy": 0.03, "cohesive energy": 0.05}, "notes": ["The RPA's orbitals, r²SCAN's and not PBEsol's, were chosen here partly because they matched measured energies and volumes slightly better, in tests that may have included this crystal."], "values": {"formation energy": -0.36, "cohesive energy": 3.08}}], "quantum Monte Carlo and coupled clusters": [{"method": "AFQMC", "program": "Our DFT code; VASP 6.6.1", "structure_from": "r²SCAN", "uncertainty_of_the_calculation": {"cohesive energy": 0.06}, "notes": ["Our DFT code calculated the energy by auxiliary-field quantum Monte Carlo (AFQMC) for the structure that r²SCAN relaxed, in a supercell of 48 atoms at one k-point, with a basis made from PBEsol's orbitals. VASP carried it to the infinite crystal by the random-phase approximation (RPA) on Hartree–Fock orbitals."], "values": {"cohesive energy": 3.22}}, {"method": "diffusion Monte Carlo", "program": "QMCPACK 4.4.0; Quantum ESPRESSO 7.5", "structure_from": "r²SCAN", "uncertainty_of_the_calculation": {"cohesive energy": 0.07}, "values": {"cohesive energy": 3.23}}]}, "without_a_value": [{"methods": ["revTPSS in VASP"], "why": "Our set-up doesn't run it."}, {"methods": ["r²SCAN-L in VASP"], "why": "Our set-up doesn't run it."}, {"methods": ["OFR2 in VASP"], "why": "Our set-up doesn't run it."}]}